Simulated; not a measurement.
{"formula": "Mg5Ag6Sn", "space_group": "Cmmm", "property": "plasma frequency and Fermi velocity", "method": {"name": "r²SCAN", "program": "The DFT code and BoltzTraP2 26.3.1", "known_error": "In our tests on 28 metals, its plasma frequencies missed the measured ones by 13% in the median and were mostly too high, most of all in the magnets Fe and FeSn, at 1.7 and 2.6 times the measured."}, "notes": ["BoltzTraP2 interpolated the bands from 1112 irreducible k-points. The sums over the Fermi surface are at 300 K, without spin–orbit coupling. The plasma frequency is Drude's, unscreened. All electrons are taken to have one mean free path λ, which isn't calculated. Correlations that make electrons heavier are left out."], "values": {"plasma_frequency_eV": 6.14, "rms_fermi_velocity_1e5_m_per_s": 11.1, "resistivity_times_mean_free_path_1e-16_ohm_m2": 15.0, "lowest_plasma_frequency_eV": 5.53, "highest_plasma_frequency_eV": 6.81, "resistivity_times_mean_free_path_along_best_axis_1e-16_ohm_m2": 12.1, "resistivity_times_mean_free_path_along_worst_axis_1e-16_ohm_m2": 18.5}, "structure": {"cell": {"a": 4.638, "b": 13.946, "c": 6.831}, "sites": [["Mg", "2a", 0, 0, 0], ["Mg", "4i", 0, 0.3313, 0], ["Mg", "4j", 0, 0.3355, 0.5], ["Ag", "4l", 0, 0.5, 0.2305], ["Ag", "8n", 0, 0.171, 0.2469], ["Sn", "2d", 0, 0, 0.5]], "relaxed_in": "r²SCAN", "starting_structure": "a calculated one from the Alexandria database"}, "ground_state": {"method": "r²SCAN", "program": "dft", "energy_above_hull_meV_per_atom": 16, "magnetic_order": "none"}, "notes_on_the_results": {"notes": ["The plasma frequency is 6.81 eV along a, 6.03 along c and 5.53 along b, with a root mean square of 6.14. On their own k-mesh, these sums have 0.22 states per eV and atom at the Fermi level.", "The resistivity times λ is 12.1 × 10⁻¹⁶ Ω m² along a, 15.9 along c and 18.5 along b, with a harmonic mean of 15.0."]}, "run_times": {"this_property": ["r²SCAN single point with band energies, 8 runs (12 atoms, 192 k-points): from 9 s (bands at 70 k-points) to 22 s (bands at 320 k-points) on 16 vCPUs (AMD EPYC), summing to 2.4 min.", "BoltzTraP2, band interpolation and Boltzmann transport, 4 runs (12 atoms): from 13 s (6 bands, 168 irreducible k-points) to 16 s (7 bands, 1,112 irreducible k-points) on 4 vCPUs (AMD EPYC), summing to 58 s.", "Together these used 43 vCPU-minutes."]}}